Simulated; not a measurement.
{"formula": "SmScO3", "space_group": "Pnma", "property": "an insulator's quasiparticle gap, as photoemission measures it", "method": {"name": "G₀W₀, starting from the crystal as relaxed in r²SCAN", "program": "dft", "settings": {"start": "PBE"}, "as_run": ["G₀W₀ from PBE, by the DFT code, on the structure that r²SCAN relaxed in the DFT code, with the screening's full dependence on frequency and without spin–orbit coupling or phonons."], "by_quantity": ["band gap, least direct gap: G₀W₀ from PBE"], "in_general": "One step of many-body perturbation theory corrects a starting functional's band edges for screened exchange and correlation. Excitons, phonons and spin–orbit coupling, which usually lower absorption edges, are left out. Started from r²SCAN it averaged 0.1 eV above 24 simple solids' measured gaps, and started from HSE06 0.3, scattering by 0.2. From r²SCAN, shallow filled d levels left gaps too narrow, by 1.4 eV in CuCl and 0.5 in ZnO, probably partly because our basis is incomplete. The DFT code calculates the quasiparticle levels. Our own scripts extrapolate them in plane waves and k-points, interpolate the corrections onto the crystal's denser bands, and for heavy atoms may estimate spin–orbit coupling from its effect in r²SCAN.", "caveats": ["One step of GW depends on its start. From PBE it usually leaves gaps too narrow, most with shallow filled d levels, or where it more than doubles PBE's gap.", "Our PAW files hold the 4f electrons of Sm in the core, as those of a trivalent ion, so its 4f moments and levels are left out unless a method treats that shell by name."]}, "notes": ["G₀W₀ from PBE, by the DFT code, on the structure that r²SCAN relaxed in the DFT code, with the screening's full dependence on frequency and without spin–orbit coupling or phonons.", "The 4f electrons of Sm are held in the core, so this is the gap between the other bands, and any 4f level inside it is missed. There is no harder PAW file with that core, so every run has the usual one for Sm."], "values": {"band_gap_by_G₀W₀_from_PBE_in_eV": 6.83, "least_direct_gap_by_G₀W₀_from_PBE_in_eV": 6.83, "excess_of_the_least_direct_gap_over_the_band_gap_by_G₀W₀_from_PBE_in_eV": 0}, "structure": {"cell": {"a": 5.774, "b": 7.966, "c": 5.513}, "sites": [["Sm", "4c", 0.0603, 0.25, 0.4825], ["Sc", "4a", 0, 0, 0], ["O", "4c", 0.4542, 0.25, 0.6167], ["O", "8d", 0.1971, 0.5612, 0.6952]], "relaxed_in": "r²SCAN", "starting_structure": "a measured one from the Crystallography Open Database"}, "notes_on_the_results": {"notes": ["Band gap by G₀W₀: 6.83 eV, direct, at Γ. Other k-points, in another valley or along a flat band, lie so near an edge in energy that whether the gap is direct is too close to tell. Taken at face value, the conduction band is about as high at a point near k = (0, 0, 0.23) as at Γ. Here k is in the reciprocal axes of the conventional cell.", "In PBE, G₀W₀'s two edge states lie 4.45 eV apart. With bare exact exchange in place of PBE's exchange and correlation they would lie 16.8 eV apart, so screening takes back 9.9 eV. The quasiparticles' weights Z are 0.76 at the top and 0.79 at the bottom.", "Convergence: 32 k-points, with the screening and the empty bands cut off at 100 eV, give an unconverged 6.57 eV. Extrapolating the mesh, from 8 and 32 points, changes that by 0.00 eV. Extrapolating the basis, by runs with harder PAW files and cutoffs of up to 260 eV on a coarser mesh, and by a remainder that is fitted to higher cutoffs in small cells, changes it by +0.25 eV. The numerical error is about ±0.07 eV, mostly from the basis."], "on_the_method": {"caveats": ["The numerical error is about ±0.07 eV, mostly from the basis."], "uncertainty_of_the_calculation": {"band gap": "0.07 eV"}}}, "run_times": {"this_calculation": ["G₀W₀@PBE quasiparticle energies with their ground state, 4 runs (20 atoms): from 61 s (2 k-points, 656 bands, 100 eV screening cutoff) to 6.3 min (2 k-points, 1,300 bands, 165 eV screening cutoff) on 4 vCPUs (AMD EPYC), summing to 14 min.", "G₀W₀@PBE quasiparticle energies with their ground state, 2 runs (20 atoms): 6.4 min (2 k-points, 2,494 bands, 260 eV screening cutoff) and 18 min (32 k-points, 656 bands, 100 eV screening cutoff) on 16 vCPUs (AMD EPYC).", "r²SCAN single point with band energies (20 atoms, 36 k-points, bands at 5 k-points): 10 s on 4 vCPUs (AMD EPYC).", "Together these used 7.4 vCPU-hours."]}}